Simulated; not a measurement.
{"formula": "Cu2MnSiS4", "space_group": "I-42m", "property": "infrared spectrum", "method": {"name": "r²SCAN, from the harmonic vibrations at Γ and the Born charges, with those charges from Berry phases, and with the electronic permittivity in PBEsol+U (U = 3.9 eV on Mn)", "program": "dft", "known_error": "In our tests of r²SCAN on 200 measured infrared and Raman lines of 41 crystals, half of the frequencies were within 1.6% and nine in ten within 7%, soft ones worst, but no intensity was compared with a measurement; none of those tests was on a magnet."}, "notes": ["By symmetry, the optical modes are 2A1 + 2B1, seen in Raman spectra alone; 4B2 + 6E, seen in both Raman and infrared spectra; and A2, seen in neither.", "Only a few kinds of bond are examined in naming a mode's motion, so it may also stretch others.", "The magnetic order has less symmetry than the atoms, and the modes are averaged over its domains, so any splitting that it causes is left out.", "The lines are at their harmonic, transverse frequencies. Stability away from Γ wasn't calculated. Intensities are areas, averaged over directions and for a mole of the formula as it's written. A relative one has the largest as 100, and is null where symmetry forbids the line. Brackets give the direction of the field that is absorbed. Only the main shares of the kinetic energy are given.", "The remaining notes are on the crystal's structure and ground state.", "r²SCAN can choose the wrong magnetic order, or give one to a crystal that really has none."], "caution": "Some of these results are doubtful; see the notes after them.", "values": {"infrared_active_lines": 10, "strongest_line_cm-1": 484, "its_intensity_km_per_mol": 1107, "total_intensity_km_per_mol": 2368, "highest_polar_longitudinal_frequency_cm-1": 522, "lines": [{"frequency_cm-1": 77, "symmetry": "E (⊥ c)", "relative_intensity": 0, "raman_active": true, "kinetic_energy": "Cu 40%, Mn 36%, S 23%"}, {"frequency_cm-1": 85, "symmetry": "B1", "relative_intensity": null, "raman_active": true, "kinetic_energy": "Cu 91%"}, {"frequency_cm-1": 115, "symmetry": "B2 (∥ c)", "relative_intensity": 0, "raman_active": true, "kinetic_energy": "Mn 66%, Cu 17%"}, {"frequency_cm-1": 115, "symmetry": "E (⊥ c)", "relative_intensity": 0, "raman_active": true, "kinetic_energy": "Cu 84%"}, {"frequency_cm-1": 180, "symmetry": "B2 (∥ c)", "relative_intensity": 3, "raman_active": true, "kinetic_energy": "Cu 45%, S 37%, Si 16%", "motion": "stretches Cu–S"}, {"frequency_cm-1": 209, "symmetry": "E (⊥ c)", "relative_intensity": 13, "raman_active": true, "kinetic_energy": "S 39%, Cu 24%, Mn 22%", "motion": "stretches Cu–S"}, {"frequency_cm-1": 283, "symmetry": "E (⊥ c)", "relative_intensity": 8, "raman_active": true, "kinetic_energy": "S 77%", "motion": "stretches Cu–S"}, {"frequency_cm-1": 285, "symmetry": "A2", "relative_intensity": null, "raman_active": false, "kinetic_energy": "S 100%", "motion": "stretches Cu–S"}, {"frequency_cm-1": 290, "symmetry": "E (⊥ c)", "relative_intensity": 29, "raman_active": true, "kinetic_energy": "S 74%, Mn 23%"}, {"frequency_cm-1": 294, "symmetry": "A1", "relative_intensity": null, "raman_active": true, "kinetic_energy": "S 100%"}, {"frequency_cm-1": 316, "symmetry": "B1", "relative_intensity": null, "raman_active": true, "kinetic_energy": "S 91%", "motion": "stretches Cu–S"}, {"frequency_cm-1": 324, "symmetry": "B2 (∥ c)", "relative_intensity": 10, "raman_active": true, "kinetic_energy": "S 78%, Mn 16%"}, {"frequency_cm-1": 382, "symmetry": "A1", "relative_intensity": null, "raman_active": true, "kinetic_energy": "S 100%"}, {"frequency_cm-1": 484, "symmetry": "E (⊥ c)", "relative_intensity": 100, "raman_active": true, "kinetic_energy": "Si 60%, S 40%", "motion": "stretches Si–S"}, {"frequency_cm-1": 497, "symmetry": "B2 (∥ c)", "relative_intensity": 51, "raman_active": true, "kinetic_energy": "Si 63%, S 37%", "motion": "stretches Si–S"}]}, "structure": {"cell": {"a": 5.349, "c": 10.263}, "sites": [["Cu", "4d", 0, 0.5, 0.25], ["Mn", "2a", 0, 0, 0], ["Si", "2b", 0, 0, 0.5], ["S", "8i", 0.2277, 0.2277, 0.3753]], "relaxed_in": "r²SCAN", "starting_structure": "a calculated one from the Alexandria database"}, "ground_state": {"method": "r²SCAN", "program": "dft", "energy_above_hull_meV_per_atom": 0, "magnetic_order": "antiferromagnetic"}, "notes_on_the_results": {"notes": ["Those differ slightly, which adds to the error of any difference between the runs, and can by itself fail a check.", "HSE06 gave no electronic permittivity. The response to a field didn't converge with the k-points of our usual mesh, and no finer one was run. So PBEsol stood in for HSE06, with a U of 3.9 eV on Mn. In our tests PBEsol+U's value was 8 to 34% above HSE06's in seven magnets, and 81% in one with a narrow gap, so it doesn't compare well with another crystal's in HSE06.", "The Born charges, as means over directions and each element's atoms, are 0.60 for Cu, 2.14 for Mn, 3.09 for Si and −1.61 for S. A line's dipole needn't follow from the mean Born charges, since their principal values run from −2.46 to −0.97 for S.", "The remaining notes are on the crystal's structure and ground state.", "Without a U, the gap in r²SCAN of a compound with moments on an open d shell can be several times too narrow."]}, "run_times": {"this_property": ["r²SCAN finite-difference Γ-point phonons with their ground state (16 atoms, 64 k-points, spin-polarised): 5.7 min on 16 vCPUs (Intel Xeon).", "r²SCAN single point with Berry-phase polarisation, 25 runs (16 atoms, 6×6×6 k-mesh, spin-polarised): 44 s to 2.0 min each on 16 vCPUs, summing to 35 min.", "HSE06 single point (16 atoms, 25 k-points, spin-polarised): 34 s on 16 vCPUs (Intel Xeon).", "HSE06 DFPT permittivity and Born charges with their ground state (16 atoms, 25 k-points, spin-polarised): 24 min on 32 vCPUs (Intel Xeon).", "PBEsol+U single point (16 atoms, 50 k-points, spin-polarised): 22 s on 4 vCPUs (AMD EPYC).", "PBEsol+U single point (16 atoms, 144 k-points, spin-polarised): 16 s on 16 vCPUs (Intel Xeon).", "PBEsol+U single point with band energies, 2 runs (16 atoms, 144 k-points, spin-polarised): 17 s (bands at 5 k-points) and 36 s (bands at 77 k-points) on 16 vCPUs (Intel Xeon).", "PBEsol+U DFPT permittivity and Born charges with their ground state (16 atoms, 25 k-points, spin-polarised): 3.0 min on 16 vCPUs (Intel Xeon).", "PBEsol+U DFPT permittivity and Born charges with their ground state (16 atoms, 64 k-points, further k-points of its own for the field's response, spin-polarised): 70 s on 16 vCPUs (Intel Xeon).", "Together these used 25 vCPU-hours."]}}